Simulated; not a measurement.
{"property": "capture of carriers at a defect's level", "host": "monoclinic HfO₂", "formula": "HfO2", "space_group": "P2_1/c", "defect": "Lu on a site of Hf next to Zr on a site of Hf", "symbol": "Lu_Hf–Zr_Hf", "level": "(+1/0)", "series": ["Capture at the levels of Lu_Hf–Zr_Hf in monoclinic HfO₂", "Capture at the (+1/0) level of Lu_Hf in monoclinic HfO₂, alone and with a neighbouring defect", "Capture at the (+1/0) level of Zr_Hf in monoclinic HfO₂, alone and with a neighbouring defect"], "method": "Every value is calculated by DFT, and not measured, in our plane-wave PAW DFT code. Each is under its method's name: the screened hybrid HSE06; DD-r²SCAN, which is r²SCAN with a share of 1/ε∞ = 0.22 of unscreened exact exchange; the middle-range hybrid HISS; or plain r²SCAN, whose gap is too narrow. The cell has 144 sites, on r²SCAN's lattice, with one mean-value k-point and smooth cutoffs centred on 510 eV (HSE06 and HISS) and 540 eV (DD-r²SCAN and r²SCAN). Each charge's start came from a search of many sites, shapes and spins in r²SCAN and HSE06, on an earlier build. HSE06 relaxed those starts. To find two states that a downhill path joins, one charge's structure is then given the other charge and relaxed. Each method relaxed both states at those spins, and followed each along the line through the minima, with closed shells kept unpolarised. Lower electronic states were searched for at both minima's structures, and not at the other points. The points take a looser SCF tolerance than the default, which moved a test's energy by under 0.2 meV. Where the carrier leaves its orbital on the defect, the difference of the two curves is extended as a straight line. Levels have Kumagai and Oba's correction (Phys. Rev. B 89, 195205), and count from that method's own band edges. The ions beyond the cell are added, as a second vibration that a point charge displaces, to the relaxation energies, Huang–Rhys factors, light, barriers and cross-sections. Cross-sections follow Alkauskas, Yan and Van de Walle (Phys. Rev. B 90, 075202), on each method's anharmonic curves. All take HSE06's electron–phonon coupling with the bands within 26 meV of the edge, uncorrected for the cell's charge, and a point charge's Sommerfeld factor at HSE06's harmonic mean mass. That analysis is by our own code. There is no spin–orbit coupling, dispersion term, vibrational entropy or narrowing of the gap by vibrations.", "lab_check": {"result": "This kind missed most of the marks that were set before it was compared with measurements. Only its levels passed. The figures are HSE06's, mostly for Si, Ge and GaN, and no gate oxide or silicon nitride was checked.", "levels": "Passed in HSE06 and DD-r²SCAN, and missed in the other two. 55 of 57 were found, and missed by 0.13 eV on average (10% of the gap), and by up to 0.67. DD-r²SCAN's missed by 0.13, HISS's by 0.18 and r²SCAN's by 0.28. Differences within a host missed by 0.14 eV, which is 90% of their mean size, though those over 0.2 eV had the right sign in 93% of pairs. The only three in oxides (Ga₂O₃ and ZnO) were all about 0.4 eV too shallow (34 to 71% of their depth). HSE06's gaps of GaN and AlN are 8% too narrow, and the other hybrids' 5 to 16% too wide. Oxides' gaps may be further off.", "relaxation_energies": "Missed. 20 were too large by 0.17 eV on average (53% of the measured mean), as an offset and not a factor, and the other hybrids' were larger still. In GaN about 0.07 eV of that comes from how the measured ones are defined. Changes within a host were good to 28%, and those over 0.1 eV had the right sign in 96% of pairs. Ten phonon energies were 37% too low, largely as they leave out the ions beyond the cell.", "light": "Missed. All 16 energies were too low, by 0.45 eV on average (17%; DD-r²SCAN's missed by 12% and HISS's by 11%) and by up to 1.3 in ZnO, though changes over 0.2 eV within a host all had the right sign. Ten widths in GaN were within 11% on average, but their order was unreliable.", "cross_sections": "Missed badly. 30 of 44 got a value. The 16 that release under three times their relaxation energy were off by a median factor of 10, and by up to 10⁵. The other 14 were off by a median factor of about 6,000, and by up to 10¹⁰ or more, nearly all too low, as were all 7 at attractive centres.", "barriers": "Missed. The cross-sections' own had a value for only 11, which missed by 0.02 eV on average, or as much as their size. Of the 16 classical barriers on the curves, 8 were under 0.1 eV, and the rest were 0.12 to 2.3 eV. So a high barrier or a small cross-section here doesn't show that the real capture is slow."}, "known_error": "A random sample, of 69 levels of 25 defects, was repeated in HSE06 in a cell about twice as large, at one k-point. In gaps over 2 eV the levels moved by 0.3% of the gap on average, the relaxation energies by 1.5% of their mean and the barriers by 5% of theirs. In narrower gaps those were 1.3%, 7% and 27%, the last mostly in a few cases. Cross-sections typically moved under twofold, but at worst by over 10⁵ (in Ge). By the later, fuller set of those repeats, about one in nine distances between the minima, and one in seven Huang–Rhys factors, moved by 10% or more. Searching 26 crossings in all coordinates changed their barriers by about 20% of their mean, and lowered 5 by over 0.1 eV. In a small cell, VASP's HSE06 repeated 172 sums of the two relaxation energies to 0.3% of their mean in the wider gaps, and to 0.5% in the narrower. In one more it ended in another electronic state, and was 55% higher. A barrier that rests on an extended curve is rough. Searching 61 defects again, with three times the random moves, found a lower state at 7 of their 183 stable charges (4%).", "definitions": "Q is the mass-weighted distance along the straight line from the higher charge's minimum (x = 0) to the lower's (x = 1). A charge's relaxation energy is its energy at the other's structure above its own minimum. Its phonon energy is from the cell's curvature along Q about that minimum, and its Huang–Rhys factor counts the phonons in its relaxation. A barrier on the curves is the least classical energy at which the two states meet, with the carrier at its band's edge. Tunnelling or a crossing off the line can make a real activation energy far lower, and a repulsive centre's field adds to it. Marcus's is (released − λ)²/4λ, for the mean relaxation energy λ, where the two are within twofold. A capture is inverted if it releases more than the final charge's relaxation energy. Light's energies are vertical ones, between the level and that band's edge. They're given where they lie in the gap and both charges keep the carrier on the defect, and don't show that it glows. A width is at half height, for a Gaussian. It takes one vibration along the line for all those in the cell, and so is narrower than they would give wherever soft and stiff ones both take part. A cross-section is for direct capture by many phonons alone, into one final structure, and is the coefficient over √(3kT/m), with the density-of-states mass. It leaves out capture through excited or hydrogen-like states, other vibrations, Auger capture and light, so a real one can be far larger. The carrier is taken to be in its band, though many oxides trap holes by themselves. A host's atom between the sites, with an empty site beside it, has sometimes just swung aside by about 1 Å, with its bonds whole. A small v is a vacancy.", "notes_with_values_in_HSE06_unless_they_name_another_method": ["In this host HSE06 traps a hole with no defect, about 0.11 eV from its band's edge. So a defect binds one only by as much as its level is deeper than that.", "Some of these results are doubtful; see the notes after them."], "band_gap_eV": {"HSE06": 5.72, "DD-r²SCAN": 6.58, "HISS": 6.58, "r²SCAN": 4.59}, "level_above_valence_band_eV": {"HSE06": 0.26, "DD-r²SCAN": 0.71, "HISS": 0.74}, "distance_between_the_minima_u½Å": {"HSE06": 3.02, "DD-r²SCAN": 3.26, "HISS": 3.38}, "longest_move_of_an_atom_Å": {"HSE06": 0.26, "DD-r²SCAN": 0.17, "HISS": 0.17}, "part_of_each_relaxation_energy_from_ions_beyond_the_cell_eV": 0.28, "states": [{"charge": 1, "net_spin_μB": 2, "structure_in_HSE06": "One Lu lies on a 7-fold site of Hf, with 7 O at 2.12 to 2.43 Å. One Zr lies on a 7-fold site of Hf, with 7 O at 2.07 to 2.18 Å. Those two atoms are 3.52 Å apart.", "relaxation_is_a_rough_one_from_an_extended_curve_in": "HSE06, DD-r²SCAN and HISS", "relaxation_energy_eV": {"HSE06": 1.02, "DD-r²SCAN": 1.21, "HISS": 1.35}, "phonon_energy_meV": {"HSE06": 28, "DD-r²SCAN": 28, "HISS": 28}, "Huang_Rhys_factor": {"HSE06": 30.0, "DD-r²SCAN": 37.0, "HISS": 41.0}}, {"charge": 0, "net_spin_μB": 1, "structure_in_HSE06": "One Lu lies on a 7-fold site of Hf, with 7 O at 2.14 to 2.32 Å. One Zr lies on a 7-fold site of Hf, with 7 O at 2.01 to 2.26 Å. Those two atoms are 3.44 Å apart.", "relaxation_energy_eV": {"HSE06": 1.2, "DD-r²SCAN": 1.21, "HISS": 1.33}, "phonon_energy_meV": {"HSE06": 31, "DD-r²SCAN": 30, "HISS": 31}, "Huang_Rhys_factor": {"HSE06": 33.0, "DD-r²SCAN": 34.0, "HISS": 38.0}}], "electron_capture": {"reaction": "Lu_Hf–Zr_Hf(+1) + e⁻ → Lu_Hf–Zr_Hf(0)", "centre": "attractive", "energy_released_eV": {"HSE06": 5.45, "DD-r²SCAN": 5.87, "HISS": 5.83}, "barrier_rests_on_an_extended_curve_in": "HSE06, DD-r²SCAN and HISS", "barrier_on_the_curves_eV": {"HSE06": "over 2.5", "DD-r²SCAN": "over 2.5", "HISS": "over 2.5"}, "Marcus's_barrier_eV": {"HSE06": "over 2.5", "DD-r²SCAN": "over 2.5", "HISS": "over 2.5"}, "emitted_light_eV": {"HSE06": 4.25, "DD-r²SCAN": 4.67, "HISS": 4.5}, "no_cross_section": "No usable electron–phonon coupling was obtained."}, "hole_capture": {"reaction": "Lu_Hf–Zr_Hf(0) + h⁺ → Lu_Hf–Zr_Hf(+1)", "centre": "neutral", "energy_released_eV": {"HSE06": 0.26, "DD-r²SCAN": 0.71, "HISS": 0.74}, "barrier_rests_on_an_extended_curve_in": "HSE06, DD-r²SCAN and HISS", "barrier_on_the_curves_eV": {"DD-r²SCAN": 0.06, "HISS": 0.08}, "Marcus's_barrier_eV": {"HSE06": 0.16, "DD-r²SCAN": 0.05, "HISS": 0.07}, "absorbed_light_that_frees_the_carrier_eV": {"HSE06": 1.47, "DD-r²SCAN": 1.91, "HISS": 2.08}, "no_cross_section": "No usable electron–phonon coupling was obtained."}, "agreement_between_methods": {"the_level_lies": {"in the gap's lower half": "HSE06, DD-r²SCAN and HISS"}, "the_lower_barrier_on_the_curves_is": {"the hole's": "HSE06, DD-r²SCAN and HISS"}, "the_electron's_capture_is": {"inverted": "HSE06, DD-r²SCAN and HISS"}, "the_hole's_capture_is": {"not inverted": "HSE06, DD-r²SCAN and HISS"}, "range_of_λ_among_the_hybrids_as_percent_of_its_mean": 19}, "atoms_in_HSE06": {"orbital_that_takes_the_carrier": "By Löwdin's projections at x = 0.5 and one k-point, which can make like atoms differ, it has 33% on O7 (mostly p) and 32% on O1 (mostly p), and 5% on the half of the atoms that is furthest from the defect.", "bonds_and_near_distances_that_change_most_Å_from_+1_to_0": ["O1–O7 2.33 → 2.76", "O1–Lu1 2.428 → 2.236", "O6–Zr1 2.159 → 2.264", "Hf3–O7 2.120 → 2.037", "Hf1–O7 2.124 → 2.046", "Hf2–O15 2.187 → 2.258", "Hf2–O1 2.101 → 2.036"], "columns": "atom | place at x = 0, in Å from the defect's middle | move to x = 1, in Å | moments at x = 0 and 1, in μB | Bader charges likewise", "nearest_atoms": ["Lu1 | 0.21 -1.18 -1.29 | 0.02 0.02 0.01 | 0.03 0.01 | 2.24 2.24", "Zr1 | -0.21 1.18 1.29 | 0.08 -0.09 0.01 | -0.01 0.00 | 2.73 2.72", "O1 | 1.06 -0.39 0.84 | 0.02 0.03 -0.21 | 0.47 0.02 | -1.06 -1.34", "O2 | 1.56 2.23 1.61 | 0.02 -0.02 0.00 | 0.00 0.00 | -1.35 -1.35", "O3 | -0.80 2.62 -0.13 | 0.02 -0.04 0.01 | 0.00 0.00 | -1.40 -1.41", "O4 | 2.12 -2.06 -1.00 | 0.00 -0.06 -0.03 | 0.05 0.03 | -1.35 -1.36", "O5 | -0.42 -2.60 -2.77 | 0.00 -0.01 -0.01 | 0.01 0.00 | -1.40 -1.41", "O6 | -1.22 2.64 2.51 | -0.01 0.02 0.00 | 0.00 0.00 | -1.40 -1.41", "O7 | 0.72 0.30 3.04 | -0.11 0.15 0.18 | 0.42 0.00 | -1.10 -1.35", "O8 | -1.70 -0.02 2.32 | -0.01 -0.01 -0.01 | 0.00 0.00 | -1.40 -1.40", "O9 | -1.30 0.12 -0.27 | -0.05 -0.02 -0.01 | 0.01 0.00 | -1.41 -1.41", "O10 | -0.85 -2.67 -0.07 | 0.00 0.00 -0.01 | 0.00 0.00 | -1.40 -1.41", "O11 | 1.50 0.55 -1.91 | 0.05 -0.06 -0.12 | 0.75 0.74 | -0.87 -0.86", "O12 | -0.82 0.01 -2.98 | 0.00 0.01 -0.01 | 0.00 0.00 | -1.41 -1.41", "Hf1 | 2.39 1.55 3.46 | -0.06 -0.02 0.02 | 0.00 0.00 | 2.77 2.77", "Hf2 | 2.83 -1.51 0.90 | -0.07 0.03 -0.04 | 0.00 0.00 | 2.77 2.77", "Hf3 | -0.60 -1.11 3.92 | 0.03 0.05 0.00 | 0.00 0.00 | 2.78 2.77", "O13 | 1.99 2.96 -1.03 | 0.01 0.00 0.00 | 0.10 0.07 | -1.31 -1.33", "O14 | 1.11 2.94 4.22 | 0.04 0.09 -0.01 | 0.01 0.00 | -1.36 -1.36", "O15 | 3.91 -2.54 2.50 | -0.01 0.00 0.00 | 0.00 0.00 | -1.41 -1.41"]}, "curves_in_HSE06": {"columns": "x | Q in u½Å | the cell's energy in eV above its own minimum, of Lu_Hf–Zr_Hf(+1) | of Lu_Hf–Zr_Hf(0). Brackets mark a point that the curve leaves out, as one charge's electrons are changing their state there or before it, and a dash one that wasn't obtained.", "points": ["-1.45 | -4.38 | 2.640 | (4.165)", "-1.12 | -3.38 | 1.436 | (2.822)", "-0.78 | -2.35 | 0.631 | (1.884)", "-0.43 | -1.31 | 0.181 | (1.305)", "0.00 | 0.00 | 0.000 | (0.917)", "0.25 | 0.76 | 0.049 | 0.615", "0.50 | 1.51 | 0.172 | 0.276", "0.75 | 2.27 | (0.297) | 0.068", "1.00 | 3.02 | (0.320) | 0.000", "1.36 | 4.11 | (0.448) | 0.136", "1.75 | 5.31 | (0.881) | 0.595", "2.16 | 6.54 | (1.653) | 1.399", "2.59 | 7.82 | (2.822) | 2.604"]}, "host_crystal": {"primitive_cell_Å": ["5.1136 0.0000 -0.0068", "0.0000 5.1816 0.0000", "-0.8647 0.0000 5.2237"], "supercell_matrix": [[-1, 2, -1], [1, 2, 1], [2, -1, -1]], "nearest_image_Å": 12.4, "means_over_directions_in_r²SCAN": {"optical_permittivity": 4.55, "static_permittivity": 17.6, "mean_longitudinal_optical_phonon_meV": 83}, "masses_of_one_band_and_valley_in_HSE06": {"electron": {"density_of_states": 1.6, "harmonic_mean": 1.3}, "hole": {"density_of_states": 3.1, "harmonic_mean": 2.7}}}, "notes_on_the_results": {"notes_with_values_in_HSE06_unless_they_name_another_method": ["When the lowest Lu_Hf–Zr_Hf(+1) was given an electron, it relaxed to a state 0.08 eV above the lowest Lu_Hf–Zr_Hf(0).", "In HSE06, DD-r²SCAN and HISS the carrier changes its orbital on the defect between the minima. The curves keep to one orbital, so barriers beyond that change are less sure.", "In r²SCAN a carrier spread over the cell on relaxing, so there are no values.", "With no defect, this host traps two holes in HSE06 as an O–O bond, and this level is little deeper than that, if at all. "]}, "run_times": ["HSE06 relaxation and search for lower electronic states in our DFT code, 4 runs (144 atoms): 45 to 110 s each on one H100.", "HSE06 in our DFT code: both charges' relaxations, the points of both curves, and the searches for lower electronic states (144 atoms): 451 s on one H100.", "HSE06 relaxation of the perfect supercell, and band edges in the primitive cell, in our DFT code (144 atoms): 19 s on one H200.", "HSE06 electron–phonon couplings with the band edges in our DFT code (144 atoms): 126 s on one H100.", "DD-r²SCAN in our DFT code: both charges' relaxations, the points of both curves, and the searches for lower electronic states (144 atoms): 631 s on one H100.", "DD-r²SCAN relaxation of the perfect supercell, and band edges in the primitive cell, in our DFT code (144 atoms): 17 s on one H200.", "HISS in our DFT code: both charges' relaxations, the points of both curves, and the searches for lower electronic states (144 atoms): 563 s on one H100.", "HISS relaxation of the perfect supercell, and band edges in the primitive cell, in our DFT code (144 atoms): 49 s on one H200.", "r²SCAN in our DFT code: both charges' relaxations, the points of both curves, and the searches for lower electronic states (144 atoms): 2,499 s on 32 vCPUs (AMD EPYC 9755).", "r²SCAN relaxation of the perfect supercell, and band edges in the primitive cell, in our DFT code (144 atoms): 20 s on 32 vCPUs (AMD EPYC)."]}